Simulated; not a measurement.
{"formula": "BaAg2Br4", "space_group": "I-42d", "property": "Bader charges", "method": {"name": "r²SCAN+rVV10, with Bader's analysis of the density", "program": "our DFT code", "known_error": "In our tests on over 100 crystals, our DFT code's and VASP's mean charges of an element differed by 0.01 e in the median, and by about 0.3 e at most, in perchlorates, where our DFT code's match a calculation with all the electrons."}, "notes": ["A Bader charge is not an oxidation state: in a salt it's usually smaller, and in an alloy it also counts how the atoms share the space.", "Our own script averages the atoms' charges, and gives any maximum of the density on a bond between two like atoms of a non-metal or metalloid to those atoms.", "The remaining notes are on the crystal's structure and ground state.", "r²SCAN+rVV10 puts Cu's and Ag's filled d levels too high, so such a compound's gap is typically 1 to 2 eV too narrow, and can close."], "structure": {"cell": {"a": 9.985, "c": 8.582}, "sites": [["Ag", "8d", 0.4099, 0.25, 0.125], ["Ba", "4a", 0, 0, 0], ["Br", "16e", -0.0018, 0.6876, 0.9185]], "relaxed_in": "r²SCAN+rVV10", "starting_structure": "a calculated one from the Alexandria database"}, "values": {"mean_charges_e": {"Ag": 0.5, "Ba": 1.56, "Br": -0.64}, "mean_basin_volumes_Å3": {"Ag": 23.6, "Ba": 26.5, "Br": 35.1}}, "ground_state": {"method": "r²SCAN+rVV10", "program": "our DFT code", "energy_above_hull_meV_per_atom": 59, "magnetic_order": "none"}, "run_times": {"this_property": ["Our DFT code, r²SCAN+rVV10 single point with Bader charges (14 atoms, 5×5×5 k-mesh): 64 s on 4 vCPUs (Intel Xeon)."]}}